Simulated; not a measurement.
{"formula": "SiC", "space_group": "P6_3mc", "property": "a dopant's or impurity's charge states, levels and formation energy", "of": {"defect": "La on Si's site", "site": ["Si", "2a", 0, 0, 0]}, "series": ["Guests on Si's site in SiC (P6_3mc)", "La on Si's site in different crystals"], "results": {"r²SCAN": {"method": {"name": "r²SCAN supercell at one k-point, searched from several starting structures in PBEsol, corrected for its size, and set against HSE06's band edges, with the energies of the states that are stable or nearly so from a larger supercell of 184 atoms", "program": "VASP 6.6.1 for the supercells and the alignment of the band edges, and our DFT code for the host's permittivities, gap in HSE06 and competing phases, with our own scripts for the search, the relaxations and the size correction", "known_error": "As it's run here, 23 levels of single acceptors were 0.20 eV from measured ones on average, or 48% of their mean depth, and mostly too deep. It gave no value for 1 more, which may be the harder ones. The tests of the method as it's run here weren't blind: the calculation, and our rules for which values count, were refined after results on those cases had been seen, though nothing was fitted to them. With earlier builds and no larger supercell, a blind test missed our pass mark on 15 acceptors, whose depths were 0.20 eV from measured ones on average (75% of the mean depth), and mostly too large. Formation energies were checked only for 8 interstitial 3d metals in Si, and were 0.43 eV (16%) from measured ones on average, and mostly too low.", "formation_energies": "They are VASP's, all raised by 0.04 eV, which is our DFT code's difference from it on single points at a charge of −1, each with its own elements. That is because VASP's PAW files here are lighter."}, "values": {"host_band_gap_in_HSE06_eV": 3.14, "stable_charges": [2, 1, 0, -1], "transition_levels": [{"charges": "+2/+1", "above_valence_band_eV": 0.33, "below_conduction_band_eV": 2.81}, {"charges": "+1/0", "above_valence_band_eV": 0.76, "below_conduction_band_eV": 2.38}, {"charges": "0/-1", "above_valence_band_eV": 1.3, "below_conduction_band_eV": 1.84}], "formation_energy_with_fermi_level_at_valence_band_top_eV": {"+3": 5.4, "+2": 5.24, "+1": 5.57, "0": 6.32, "-1": 7.62}, "formation_energy_with_fermi_level_in_mid_gap_eV": 6.05, "growth_for_these_energies": {"favours_the_defect": "most", "chemical_potentials_from_elements_at_0_K_eV": {"La": -1.03, "Si": -0.58}, "in_equilibrium_with": ["solid LaC₄ from our own calculations", "solid La₃Si₄ from Alexandria"]}, "unpaired_electrons": {"+2": 3, "+1": null, "0": 1, "-1": 0}, "capture_of_a_carrier": {"charge_before": 0, "captures": "electron", "zero_phonon_line_eV": 1.84, "relaxation_energy_eV": 0.42, "mean_phonon_energy_meV": 71, "huang_rhys_factor": 6.0, "classical_barrier_to_nonradiative_capture_eV": 1.19, "emission_peak_if_radiative_eV": 1.42, "emission_width_at_300_K_eV": 0.44}}, "bader_charges": {"method": "Bader's partition of r²SCAN's density in our DFT code, on VASP's structures and spins, in units of e. They are usually much smaller than formal charges.", "by_the_cell's_charge": {"+2": {"guest": 1.71, "atom_that_it_replaces": 2.9, "nearest_neighbours": [{"element": "C", "count": 4, "mean_charge": -2.41, "in_the_perfect_crystal": -2.89}]}, "+1": {"guest": 1.67, "atom_that_it_replaces": 2.9, "nearest_neighbours": [{"element": "C", "count": 4, "mean_charge": -2.52, "in_the_perfect_crystal": -2.89}]}, "0": {"guest": 1.65, "atom_that_it_replaces": 2.9, "nearest_neighbours": [{"element": "C", "count": 4, "mean_charge": -2.64, "in_the_perfect_crystal": -2.89}]}, "−1": {"guest": 1.62, "atom_that_it_replaces": 2.9, "nearest_neighbours": [{"element": "C", "count": 4, "mean_charge": -2.78, "in_the_perfect_crystal": -2.89}]}}}, "second_code": {"method": "Our DFT code repeated the stable states in r²SCAN as single points on VASP's structures and spins, with its own PAW files and its own energies of the elements. It then searched each for a lower electronic state, with the spin free and the atoms held. The structures, the band edges, any change in a larger supercell and any hydrogen-like estimate are taken from the first calculation, so those aren't checked.", "levels_above_valence_band": {"(+2/+1)": {"VASP_eV": 0.33, "dft_eV": 0.32, "difference_as_percent_of_the_gap": -0.3}, "(+1/0)": {"VASP_eV": 0.76, "dft_eV": 0.75, "difference_as_percent_of_the_gap": -0.2}, "(0/−1)": {"VASP_eV": 1.3, "dft_eV": 1.28, "difference_as_percent_of_the_gap": -0.6}}, "formation_energy_from_the_elements_in_mid_gap": {"VASP_eV": 5.55, "dft_eV": 5.6, "difference_as_percent": 0.7}, "search_by_charge": {"+2": "It found no state more than 0.05 eV lower.", "+1": "It found no state more than 0.05 eV lower.", "0": "It found no state more than 0.05 eV lower.", "−1": "It found no state more than 0.05 eV lower."}}, "g0w0": {"method": "Our DFT code ran G₀W₀ from r²SCAN, without spin–orbit coupling, on the host's own cell, with a k-mesh of 6×6×2, and on the defect's closed shells, with the supercell's 96 sites and one k-point. A closed shell's quasiparticle gives the level with the atoms held, and our own code corrects that for the cell's size, taking its charge as a point. VASP's energy of the relaxation that follows is added where an electron leaves, and subtracted where one arrives. A level that takes several electrons at once is the mean of its steps. These levels weren't converged in the cell's size or checked against measurements, and a d or f level can depend strongly on the functional from which G₀W₀ starts.", "host's_gap_eV": 3.47, "levels": {"(0/−1)": {"r²SCAN's_level_as_percent_of_HSE06's_gap": 41, "G₀W₀'s_level_above_its_valence_band_eV": 1.29, "as_percent_of_its_gap": 37, "steps": [{"from_charge": -1, "to_charge": 0, "G₀W₀'s_level_with_the_atoms_held_eV": 0.99, "r²SCAN's_relaxation_energy_eV": 0.39, "change_in_a_larger_supercell_eV": -0.09}]}}}}, "HSE06": {"method": {"name": "HSE06 supercell at one k-point, with the atoms relaxed from where r²SCAN left them after a search in PBEsol, and corrected for its size, with r²SCAN's changes of energy in a larger supercell of 184 atoms", "program": "Our DFT code, after the semilocal runs in VASP 6.6.1, with our own scripts for the search, the relaxations and the size correction", "known_error": "As it's run here, 22 levels of single acceptors were 0.12 eV from measured ones on average, or 29% of their mean depth. It gave no value for 2 more, which may be the harder ones. The tests of the method as it's run here weren't blind: the calculation, and our rules for which values count, were refined after results on those cases had been seen, though nothing was fitted to them."}, "values": {"host_band_gap_eV": 3.14, "stable_charges": [2, 1, 0, -1], "transition_levels": [{"charges": "+2/+1", "above_valence_band_eV": 0.15, "below_conduction_band_eV": 2.99}, {"charges": "+1/0", "above_valence_band_eV": 0.58, "below_conduction_band_eV": 2.56}, {"charges": "0/-1", "above_valence_band_eV": 1.07, "below_conduction_band_eV": 2.07}], "capture_of_a_carrier": {"charge_before": 0, "captures": "electron", "zero_phonon_line_eV": 2.07, "relaxation_energy_eV": 0.46, "mean_phonon_energy_meV": 69, "huang_rhys_factor": 6.7, "classical_barrier_to_nonradiative_capture_eV": 1.4, "emission_peak_if_radiative_eV": 1.61, "emission_width_at_300_K_eV": 0.45}}}, "DD-RSH-CAM": {"method": {"name": "DD-RSH-CAM supercell at one k-point, with the atoms relaxed from where r²SCAN left them after a search in PBEsol, and corrected for its size, with r²SCAN's changes of energy in a larger supercell of 184 atoms", "program": "Our DFT code, after the semilocal runs in VASP 6.6.1, with our own scripts for the search, the relaxations and the size correction", "known_error": "As it's run here, 20 levels of single acceptors were 0.53 eV from measured ones on average, or 122% of their mean depth, and mostly too deep. We count that as a miss. It gave no value for 4 more, which may be the harder ones. The tests of the method as it's run here weren't blind: the calculation, and our rules for which values count, were refined after results on those cases had been seen, though nothing was fitted to them."}, "values": {"host_band_gap_eV": 3.34, "stable_charges": [2, 1, 0, -1], "transition_levels": [{"charges": "+2/+1", "above_valence_band_eV": 0.32, "below_conduction_band_eV": 3.02}, {"charges": "+1/0", "above_valence_band_eV": 0.75, "below_conduction_band_eV": 2.59}, {"charges": "0/-1", "above_valence_band_eV": 1.23, "below_conduction_band_eV": 2.11}], "capture_of_a_carrier": {"charge_before": 0, "captures": "electron", "zero_phonon_line_eV": 2.11, "relaxation_energy_eV": 0.46, "mean_phonon_energy_meV": 69, "huang_rhys_factor": 6.7, "classical_barrier_to_nonradiative_capture_eV": 1.46, "emission_peak_if_radiative_eV": 1.64, "emission_width_at_300_K_eV": 0.45}}}}, "agreement": "The functionals r²SCAN, HSE06 and DD-RSH-CAM agree that this defect can turn positive (a donor level) or negative (an acceptor level), and that it is stable at a charge of +2, +1, 0 and −1. A level counts here however deep it is, and needn't dope the crystal. Of the levels that can be compared, (0/−1) differs most: r²SCAN, HSE06 and DD-RSH-CAM put it 41%, 34% and 37% of the way up their gaps, and differ by 7% of the gap. These results aren't independent: the hybrids start from r²SCAN's structures and spins, or from each other's, and try no other charge, and r²SCAN takes HSE06's band edges. At a charge of +1 their spins differ, with a net moment of 2 μB in r²SCAN, 0 μB in HSE06 and 0 μB in DD-RSH-CAM.", "formation_energy_from_the_elements_in_mid_gap": {"about": "The guest comes from its element at 0 K, and any atom that it replaces returns to its own, so no compound limits their chemical potentials. The Fermi level is in the middle of HSE06's gap, and each method has its own lowest charge there. The elements have r²SCAN's structures and magnetic orders in each method, but for weak moments and moves worth under 0.05 eV, and any change that r²SCAN found in a larger supercell is added in each. Unless it's noted otherwise, the r²SCAN and rev-vdW-DF2 values are VASP's, shifted by our DFT code's difference from it on single points in r²SCAN. The HSE06 value comes from the same code and supercells as its levels, with no dispersion forces. The rev-vdW-DF2 value comes from single points in VASP on r²SCAN's structures and spins, at each charge within 0.5 eV of the lowest in r²SCAN. HSE06's and rev-vdW-DF2's formation energies haven't been checked against measurements. HSE06's value rests on elemental La, and a hybrid is poorly suited to a metal with partly filled d bands.", "r²SCAN": {"program": "VASP, shifted towards our DFT code", "charge": -1, "energy_eV": 5.6}, "HSE06": {"program": "our DFT code", "charge": -1, "energy_eV": 5.54, "by_charge_with_fermi_level_at_valence_band_top_eV": {"+2": 5.31, "+1": 5.46, "0": 6.04, "−1": 7.11}}, "rev-vdW-DF2": {"program": "VASP, shifted towards our DFT code", "charge": -1, "energy_eV": 5.55}, "agreement": {"on_the_sign": "they agree", "spread_eV": 0.06, "spread_as_percent_of_the_mean_size": 1}}, "explaining_quantities": {"about": "These are for the first supercell, and the charges that came out stable, except those whose energy is only an estimate. Each functional relaxes from the last one's structure, and stops once it's predicted to gain under 8 meV more (16 in r²SCAN, after its first step), so distances may be a few hundredths of an Å off its own minimum, or still the last one's. One k-point can split bonds that should be equal, by as much as 6% for a soft centre in a narrow gap, and so a splitting of that size doesn't show a real distortion. A guest's move off its site may be false too. Orbitals are Kohn–Sham ones at the supercell's one k-point, which misses the band edges, and count from that functional's own valence-band top with no correction for the cell's charge, so they aren't transition levels. The nearest atoms needn't all be bonded.", "host_band_edges_on_r²SCAN's_structure_with_the_mean_potentials_aligned": {"r²SCAN": {"valence_band_top_eV": 0.0, "conduction_band_bottom_eV": 2.61}, "HSE06": {"valence_band_top_eV": -0.48, "conduction_band_bottom_eV": 2.66}}, "host_static_permittivity_in_r²SCAN_principal_values": [9.8, 9.8, 10.4], "r²SCAN": {"moments_and_shares": "within VASP's atomic spheres", "nearest_atoms_of_the_replaced_atom_Å": {"C": [1.88, 1.88, 1.88, 1.89]}, "by_charge": {"+2": {"nearest_atoms_Å": {"C": [2.27, 2.28, 2.35, 2.41]}, "guest_off_its_site_Å": 0.09, "largest_move_of_a_host_atom_Å": 0.47, "the_cell's_moment_μB": 3, "moment_on_the_guest_μB": 0.37, "highest_filled_orbital": {"eV": -0.02, "percent_on_the_guest": 22}, "lowest_empty_orbital": {"eV": 0.41, "percent_on_the_guest": 27}}, "+1": {"is_settled": false, "nearest_atoms_Å": {"C": [2.27, 2.27, 2.32, 2.39]}, "guest_off_its_site_Å": 0.19, "largest_move_of_a_host_atom_Å": 0.48, "the_cell's_moment_μB": 2, "moment_on_the_guest_μB": 0.25, "highest_filled_orbital": {"eV": 0.12, "percent_on_the_guest": 20}, "lowest_empty_orbital": {"eV": 0.7, "percent_on_the_guest": 27}}, "0": {"nearest_atoms_Å": {"C": [2.29, 2.3, 2.32, 2.32]}, "guest_off_its_site_Å": 0.19, "largest_move_of_a_host_atom_Å": 0.6, "the_cell's_moment_μB": 1, "moment_on_the_guest_μB": 0.13, "highest_filled_orbital": {"eV": 0.35, "percent_on_the_guest": 19}, "lowest_empty_orbital": {"eV": 1.07, "percent_on_the_guest": 26}}, "-1": {"nearest_atoms_Å": {"C": [2.31, 2.31, 2.31, 2.33]}, "guest_off_its_site_Å": 0.01, "largest_move_of_a_host_atom_Å": 0.44, "the_cell's_moment_μB": 0, "highest_filled_orbital": {"eV": 0.54, "percent_on_the_guest": 24}, "lowest_empty_orbital": {"eV": 3.0, "percent_on_the_guest": 5}}}}, "HSE06": {"moments_and_shares": "Hirshfeld's and Voronoi's, in our DFT code", "nearest_atoms_of_the_replaced_atom_Å": {"C": [1.88, 1.88, 1.88, 1.89]}, "by_charge": {"+2": {"nearest_atoms_Å": {"C": [2.28, 2.32, 2.32, 2.37]}, "guest_off_its_site_Å": 0.12, "largest_move_of_a_host_atom_Å": 0.51, "the_cell's_moment_μB": 3, "moment_on_the_guest_μB": 0.41, "highest_filled_orbital": {"eV": -0.15, "percent_on_the_guest": 8}, "lowest_empty_orbital": {"eV": 1.04, "percent_on_the_guest": 9}}, "+1": {"nearest_atoms_Å": {"C": [2.29, 2.3, 2.31, 2.35]}, "guest_off_its_site_Å": 0.19, "largest_move_of_a_host_atom_Å": 0.59, "the_cell's_moment_μB": 0, "highest_filled_orbital": {"eV": 0.08, "percent_on_the_guest": 10}, "lowest_empty_orbital": {"eV": 1.32, "percent_on_the_guest": 11}}, "0": {"nearest_atoms_Å": {"C": [2.29, 2.3, 2.32, 2.34]}, "guest_off_its_site_Å": 0.21, "largest_move_of_a_host_atom_Å": 0.61, "the_cell's_moment_μB": 1, "moment_on_the_guest_μB": 0.15, "highest_filled_orbital": {"eV": 0.31, "percent_on_the_guest": 8}, "lowest_empty_orbital": {"eV": 1.59, "percent_on_the_guest": 13}}, "-1": {"nearest_atoms_Å": {"C": [2.3, 2.3, 2.3, 2.34]}, "guest_off_its_site_Å": 0.03, "largest_move_of_a_host_atom_Å": 0.43, "the_cell's_moment_μB": 0, "highest_filled_orbital": {"eV": 0.5, "percent_on_the_guest": 11}, "lowest_empty_orbital": {"eV": 3.54, "percent_on_the_guest": 1}}}}, "DD-RSH-CAM": {"moments_and_shares": "Hirshfeld's and Voronoi's, in our DFT code", "nearest_atoms_of_the_replaced_atom_Å": {"C": [1.88, 1.88, 1.88, 1.89]}, "by_charge": {"+2": {"nearest_atoms_Å": {"C": [2.29, 2.31, 2.32, 2.37]}, "guest_off_its_site_Å": 0.12, "largest_move_of_a_host_atom_Å": 0.51, "the_cell's_moment_μB": 3, "moment_on_the_guest_μB": 0.41, "highest_filled_orbital": {"eV": -0.13, "percent_on_the_guest": 9}, "lowest_empty_orbital": {"eV": 1.34, "percent_on_the_guest": 9}}, "+1": {"nearest_atoms_Å": {"C": [2.3, 2.3, 2.31, 2.35]}, "guest_off_its_site_Å": 0.18, "largest_move_of_a_host_atom_Å": 0.58, "the_cell's_moment_μB": 0, "highest_filled_orbital": {"eV": 0.07, "percent_on_the_guest": 9}, "lowest_empty_orbital": {"eV": 1.63, "percent_on_the_guest": 11}}, "0": {"nearest_atoms_Å": {"C": [2.3, 2.31, 2.32, 2.34]}, "guest_off_its_site_Å": 0.2, "largest_move_of_a_host_atom_Å": 0.61, "the_cell's_moment_μB": 1, "moment_on_the_guest_μB": 0.14, "highest_filled_orbital": {"eV": 0.3, "percent_on_the_guest": 8}, "lowest_empty_orbital": {"eV": 1.91, "percent_on_the_guest": 13}}, "-1": {"nearest_atoms_Å": {"C": [2.31, 2.31, 2.31, 2.34]}, "guest_off_its_site_Å": 0.02, "largest_move_of_a_host_atom_Å": 0.44, "the_cell's_moment_μB": 0, "highest_filled_orbital": {"eV": 0.5, "percent_on_the_guest": 11}, "lowest_empty_orbital": {"eV": 3.75, "percent_on_the_guest": 1}}}}}, "structure": {"host": {"relaxed_in": "r²SCAN", "relaxed_by": "our DFT code", "cell": {"a": 3.078, "c": 10.077}, "sites": [["Si", "2a", 0, 0, 0], ["Si", "2b", "1/3", "2/3", 0.2501], ["C", "2a", 0, 0, 0.1874], ["C", "2b", "1/3", "2/3", 0.4381]], "starting_structure": "a calculated one from the Alexandria database"}, "defect_in_r²SCAN": {"supercell_vectors_Å": [[0.0, 0.0, 10.077], [9.233, 5.331, 0.0], [0.0, 10.662, 0.0]], "the_16_nearest_atoms_from_the_guest_by_charge_Å": {"+2": [["C", -1.86, 1.12, -0.64], ["C", 0.03, -2.19, -0.65], ["C", 1.95, 1.13, -0.67], ["C", 0.01, 0.01, 2.41], ["C", 0.02, 0.01, -2.92], ["Si", -1.61, 0.96, -2.47], ["Si", 0.02, -1.87, -2.48], ["Si", 1.64, 0.95, -2.51], ["Si", -3.15, 0.02, 0.1], ["Si", -1.56, -2.74, 0.1], ["Si", 1.61, -2.75, 0.1], ["Si", -1.58, 2.77, 0.09], ["Si", 3.21, 0.0, 0.11], ["Si", 1.6, 2.78, 0.11], ["Si", -1.58, -0.91, 2.69], ["Si", 1.61, -0.91, 2.69]], "+1, not settled": [["C", -1.75, 1.23, -0.74], ["C", 0.19, -2.14, -0.75], ["C", 1.93, 1.11, -0.67], ["C", 0.18, 0.1, 2.38], ["C", 0.15, 0.09, -3.01], ["Si", -3.03, 0.12, 0.01], ["Si", -1.41, -2.68, 0.01], ["Si", -1.43, -0.83, 2.64], ["Si", -1.46, 1.04, -2.55], ["Si", 0.17, -1.78, -2.55], ["Si", 1.76, -2.67, 0.01], ["Si", -1.43, 2.86, 0.01], ["Si", 1.76, 1.02, -2.49], ["Si", 1.77, -0.82, 2.63], ["Si", 0.17, 1.95, 2.63], ["Si", 1.75, 2.78, 0.01]], "0": [["C", -1.79, 1.26, -0.68], ["C", 0.07, -2.17, -0.77], ["C", 0.05, 0.2, 2.31], ["C", 1.85, 1.22, -0.67], ["C", 0.05, 0.15, -3.0], ["Si", -1.54, -2.62, 0.05], ["Si", 0.06, -1.72, -2.56], ["Si", 1.66, -2.61, 0.05], ["Si", -3.1, 0.21, 0.05], ["Si", -1.5, -0.7, 2.66], ["Si", -1.56, 1.11, -2.49], ["Si", 1.66, 1.1, -2.47], ["Si", 1.6, -0.7, 2.65], ["Si", 3.18, 0.21, 0.05], ["Si", -1.54, 2.89, 0.05], ["Si", 1.64, 2.87, 0.05]], "-1": [["C", 0.01, -2.18, -0.77], ["C", -1.89, 1.1, -0.77], ["C", 1.89, 1.09, -0.77], ["C", 0.01, 0.0, 2.33], ["C", 0.01, 0.0, -3.07], ["Si", -1.53, -2.75, -0.02], ["Si", -3.15, 0.04, -0.02], ["Si", -1.6, 2.72, -0.02], ["Si", -1.61, 0.94, -2.55], ["Si", 0.01, -1.86, -2.55], ["Si", 1.62, 2.71, -0.02], ["Si", 1.56, -2.75, -0.02], ["Si", 3.16, 0.04, -0.02], ["Si", 1.62, 0.93, -2.54], ["Si", -1.54, -0.89, 2.61], ["Si", 0.01, 1.79, 2.61]]}}}, "notes": {"on all the methods": ["Charges from +3 to −1 were calculated, in a supercell of 96 atoms whose images lie 10.1 Å apart. There, at one mean-value k-point, away from Γ, VASP relaxed 86 defect structures with PBEsol, and then, with r²SCAN, the best at each charge that the defect held. A relaxation stops, often at its first step in the second functional, once it is predicted to gain under 4 meV more in the first or 8 meV in the second (16 after its first step), and that gain is counted. One that runs out of steps may have up to 50 meV left. The size correction (after Kumagai and Oba) uses a static permittivity of 9.8 to 10.4 by axis. Of the structures in PBEsol, 36 began from random distortions on the reported site, at charges of +3, +2, +1, 0 and −1. Where PBEsol left other forms near the best there, the lowest few were relaxed in r²SCAN too. That stage found no clearly lower state that is counted. Each of two sites of Si had its own search through the charges. The numbers here are for the site Si1, on which the defect costs least in r²SCAN, to within 0.05 eV, at a charge of 0.", "The levels on the other site are only for information, and are from r²SCAN's energies in the first supercell, counted from HSE06's valence-band top. On Si2 it costs 0.60 eV more in mid-gap, and has (+2/+1) at 0.45 eV; (+1/0) at 0.86 eV; (0/−1) at 1.54 eV.", "Only the nearest neighbours are listed, so longer bonds may be left out.", "An element's sites are numbered in the order in which the structure lists them.", "Every value leaves out spin–orbit coupling, which in r²SCAN hardly changes the host's gap.", "The host was relaxed with its symmetry kept. On a coarser k-mesh that both codes took, VASP's gap with the supercell's PAW files differs from our DFT code's in HSE06 by +0.004 eV (+0.1%), and in DD-RSH-CAM by +0.027 eV (+0.8%).", "DD-RSH-CAM's share of exact exchange comes from the electronic permittivity in r²SCAN, and wasn't made self-consistent. Fitted to the screening in the random-phase approximation on r²SCAN's bands, its inverse range is 1.45 Å⁻¹.", "The search can still miss a lower structure. In 91 settled defects of a random sample, twelve further random starting structures at each charge that they held lowered the least energy at some Fermi level by over 0.1 eV in 11, in r²SCAN's first supercell. The median of those falls was 0.4 eV (17% of the gap), and the largest 1.9 eV. Counting unstable charges too, 27 of 424 states fell by over 0.1 eV. This record's values include no such further random structures.", "To scale any error here, 0.1 eV is 3.2% of this crystal's gap in HSE06. The tests and other runs of ours that the methods' notes cite mostly used earlier builds of the programs."], "on r²SCAN": ["At a charge of +1, HSE06's search found another spin lower, by up to 0.32 eV. That may not have been run or counted in r²SCAN, so its energy there may be too high, and a level wrong or missing.", "Aligned by the mean electrostatic potential, HSE06's valence-band top lies 0.48 eV below r²SCAN's, and its conduction-band bottom 0.05 eV above r²SCAN's, whose gap is 2.61 eV with the supercell's settings. Unless it is said below, a deep level stays put while those edges move, so its depth changes by that edge's shift.", "With r²SCAN, VASP also relaxed the states that are stable or nearly so in a larger supercell, of 184 atoms whose images lie 13.0 Å apart, and corrected them likewise. That changed their energies by −0.16 eV at +3, −0.15 eV at +2, −0.07 eV at +1, −0.09 eV at 0, −0.07 eV at 0 with the hole trapped, −0.10 eV at 0 with the hole trapped in another way and −0.18 eV at −1. The results include those changes, while the structures and the relaxation that follows a capture are the first cell's. Any other charge takes the change of the nearest one that was repeated without a trapped carrier. Counting from the valence-band top, the first cell alone gave (+2/+1) at 0.25 eV; (+1/0) at 0.78 eV; (0/−1) at 1.38 eV. A still larger cell might move the formation energy by up to as much again, either way.", "At a charge of −1, it has 4 C at 2.32 Å, where Si had 4 C at 1.88 Å. At a charge of 0, with one unpaired electron and 46% of the atoms' spin on one C, it has 4 C at 2.29 to 2.32 Å, where Si had 4 C at 1.88 Å. At a charge of +1, with two unpaired electrons and 71% of the atoms' spin on three C and one La, it has 4 C at 2.27 to 2.39 Å, where Si had 4 C at 1.88 Å. At a charge of +2, with three unpaired electrons and 63% of the atoms' spin on one La and three C, it has 4 C at 2.27 to 2.41 Å, where Si had 4 C at 1.88 Å.", "At a charge of 0 the defect can capture an electron from the conduction-band bottom, which frees 1.84 eV. The atoms then move, by 2.3 amu^½ Å in mass-weighted distance, and give 0.42 eV to phonons, so the emission peaks at 1.42 eV. Of that relaxation, 0.09 eV is the correction for the cell's size, mostly for the ions' polarisation beyond it. The motion and its forces are only those within the cell. By the forces that set off that motion, the phonons' mean energy is 71 meV, and so the Huang–Rhys factor is 6.0. That makes the band 0.41 eV wide at half its height in the cold, and 0.44 eV at 300 K. The two states' parabolas cross 1.2 eV up, which is the classical barrier to capture without light. Any error in HSE06's gap passes into these energies. Stiff modes rule the phonons' mean energy, so the Huang–Rhys factor is a lower bound. In our tests of an earlier version of this method in GaN, emission peaks were 0.15 to 0.9 eV too low, or 4 to 26% of its gap.", "Where La has a partly filled d or f shell, its levels are less sure, since r²SCAN misplaces such a shell. The spin isn't settled, since in the first supercell, with no unpaired electrons the charge of +1 lies only about 0.12 eV higher than with two.", "The supercell's shape and volume were held, and the strain around this La reaches its images, so the formation energies may be too high or too low.", "At a charge of +3, where it isn't stable, the last carriers may be the band's own, which only so small a cell holds near the defect. The size correction reaches 2.3 eV in the first supercell, so the energy at a charge of +3 is less sure. The level (+2/+1) lies inside r²SCAN's own valence band, and would leave the gap if it moved with that edge to HSE06's. HSE06 often makes so wide a gap too narrow, by a few tenths of an eV or, in the widest, by over 2 eV, so levels may lie further from one edge or both than is given, and one just inside the true gap may be missed. The edges' error also passes into the formation energies of charged states, and of those with a shallow or localised carrier.", "The chemical potentials rest on energies at 0 K in r²SCAN, by our DFT code, of the elements, the host and any competing phases, each relaxed within its symmetry and searched for lower magnetic states in small cells. Those phases were picked from lists of known and predicted crystals by earlier calculations and learned potentials' estimates, so one may have been missed. Unmeasured cells that seem to be only the host with a little of the guest weren't counted.", "The potentials depend on a compound of which our lists have no measured structure. If it isn't really so stable, the defect would usually cost less."], "on HSE06": ["Our DFT code then relaxed the perfect cell and eight of the defect's structures in HSE06, on the same lattice. The perfect cell's atoms hardly moved. The valence-band top and the gap of 3.14 eV are HSE06's by our DFT code for the crystal's own cell, whose atoms were relaxed likewise, but on a k-mesh and with its symmetry kept. That hardly changed the gap.", "At each structure's end our DFT code searched for a lower electronic state, with the net spin free. The atoms were held in that search, so it can miss a state that is lower only once they have moved. At a charge of +1 the state that counts is that search's, with opposed moments and no net spin, and lies 0.32 eV below the state with no net spin from which the search began, which is part of its gain on relaxing.", "With r²SCAN, VASP also relaxed the states that are stable or nearly so in a larger supercell, of 184 atoms whose images lie 13.0 Å apart, and corrected them likewise. That changed their energies by −0.16 eV at +3, −0.15 eV at +2, −0.07 eV at +1, −0.09 eV at 0 and −0.18 eV at −1. HSE06 wasn't run in that cell, and its energies at those charges are given the same changes. Any other charge takes the change of the nearest one that was repeated without a trapped carrier. Where its own hole is spread and not trapped, that state takes the change of the one without it.", "As the Fermi level rises through the gap, the defect's charge goes from +2 to +1, then 0, then −1. (+2/+1) lies 0.15 eV above the valence-band top and 2.99 eV below the conduction-band bottom. (+1/0) lies 0.58 eV above the valence-band top and 2.56 eV below the conduction-band bottom. (0/−1) lies 1.07 eV above the valence-band top and 2.07 eV below the conduction-band bottom.", "Counting from the valence-band top, the study from r²SCAN's energies, in the same gap, has (+2/+1) at 0.33 eV; (+1/0) at 0.76 eV; (0/−1) at 1.30 eV.", "At a charge of −1, it has 4 C at 2.30 to 2.34 Å, where Si had 4 C at 1.88 Å. At a charge of 0, with one unpaired electron and 45% of the atoms' spin on one C, it has 4 C at 2.29 to 2.34 Å, where Si had 4 C at 1.88 Å. At a charge of +1, it has 4 C at 2.29 to 2.35 Å, where Si had 4 C at 1.88 Å. At a charge of +2, with three unpaired electrons and 62% of the atoms' spin on three C and one La, it has 4 C at 2.28 to 2.37 Å, where Si had 4 C at 1.88 Å.", "The defect's own relaxation in HSE06 gained 0.01 eV at +3, 0.12 eV at +2, 0.33 eV at +1, 0.01 eV at 0 and 0.00 eV at −1.", "At a charge of 0 the defect can capture an electron from the conduction-band bottom, which frees 2.07 eV. The atoms then move, by 2.5 amu^½ Å in mass-weighted distance, and give 0.46 eV to phonons, so the emission peaks at 1.61 eV. Of that relaxation, 0.09 eV is the correction for the cell's size, mostly for the ions' polarisation beyond it. The motion and its forces are only those within the cell. By the forces that set off that motion, the phonons' mean energy is 69 meV, and so the Huang–Rhys factor is 6.7. That makes the band 0.42 eV wide at half its height in the cold, and 0.45 eV at 300 K. The two states' parabolas cross 1.4 eV up, which is the classical barrier to capture without light. Any error in HSE06's gap passes into these energies. Stiff modes rule the phonons' mean energy, so the Huang–Rhys factor is a lower bound. This hybrid's light, as it's calculated here, wasn't checked against measurement.", "Where La has a partly filled d or f shell, its levels are less sure, since its starting structures and spins come from semilocal functionals, and a hybrid too can misplace such a shell. That near the valence-band top, and at so high a charge, (+2/+1) may not lie in the gap at all, given the error of the correction for the cell's size.", "HSE06 often makes so wide a gap too narrow, by a few tenths of an eV or, in the widest, by over 2 eV, so levels may lie further from one edge or both than is given, and one just inside the true gap may be missed.", "The search can miss holes that are trapped on separate anions, and the hybrid was given a further start for them only where its notes say so, on one choice of atoms. So a state with several holes may lie lower than any here, by some tenths of an eV or more, which would move or add levels on the valence band's side.", "This La has no valence electron left to give once the defect's charge is −1, so at +1 the further holes are on the host's atoms."], "on DD-RSH-CAM": ["Our DFT code then relaxed the perfect cell and eight of the defect's structures in DD-RSH-CAM, on the same lattice. The perfect cell's atoms hardly moved. The valence-band top and the gap of 3.34 eV are DD-RSH-CAM's by our DFT code for the crystal's own cell, whose atoms were relaxed likewise, but on a k-mesh and with its symmetry kept. That hardly changed the gap. DD-RSH-CAM's share of exact exchange falls from 100% at short range to 15% at long range, which is the inverse of the crystal's electronic permittivity, and is half way between at 0.3 Å.", "At each structure's end our DFT code searched for a lower electronic state, with the net spin free. The atoms were held in that search, so it can miss a state that is lower only once they have moved. At a charge of +1 the state that counts is that search's, with opposed moments and no net spin, and lies 0.37 eV below the state with no net spin from which the search began, which is part of its gain on relaxing.", "With r²SCAN, VASP also relaxed the states that are stable or nearly so in a larger supercell, of 184 atoms whose images lie 13.0 Å apart, and corrected them likewise. That changed their energies by −0.16 eV at +3, −0.15 eV at +2, −0.07 eV at +1, −0.09 eV at 0 and −0.18 eV at −1. DD-RSH-CAM wasn't run in that cell, and its energies at those charges are given the same changes. Any other charge takes the change of the nearest one that was repeated without a trapped carrier. Where its own hole is spread and not trapped, that state takes the change of the one without it.", "As the Fermi level rises through the gap, the defect's charge goes from +2 to +1, then 0, then −1. (+2/+1) lies 0.32 eV above the valence-band top and 3.02 eV below the conduction-band bottom. (+1/0) lies 0.75 eV above the valence-band top and 2.59 eV below the conduction-band bottom. (0/−1) lies 1.23 eV above the valence-band top and 2.11 eV below the conduction-band bottom.", "Counting from the valence-band top, the study from r²SCAN's energies, in HSE06's gap of 3.1 eV, has (+2/+1) at 0.33 eV; (+1/0) at 0.76 eV; (0/−1) at 1.30 eV. That puts (+2/+1) 2.81 eV, (+1/0) 2.38 eV and (0/−1) 1.84 eV below HSE06's conduction-band bottom.", "At a charge of −1, it has 4 C at 2.31 to 2.34 Å, where Si had 4 C at 1.88 Å. At a charge of 0, with one unpaired electron and 45% of the atoms' spin on one C, it has 4 C at 2.30 to 2.34 Å, where Si had 4 C at 1.88 Å. At a charge of +1, it has 4 C at 2.30 to 2.35 Å, where Si had 4 C at 1.88 Å. At a charge of +2, with three unpaired electrons and 62% of the atoms' spin on three C and one La, it has 4 C at 2.29 to 2.37 Å, where Si had 4 C at 1.88 Å.", "The defect's own relaxation in DD-RSH-CAM gained 0.01 eV at +3, 0.13 eV at +2, 0.38 eV at +1, 0.01 eV at 0 and 0.00 eV at −1.", "At a charge of 0 the defect can capture an electron from the conduction-band bottom, which frees 2.11 eV. The atoms then move, by 2.4 amu^½ Å in mass-weighted distance, and give 0.46 eV to phonons, so the emission peaks at 1.64 eV. Of that relaxation, 0.09 eV is the correction for the cell's size, mostly for the ions' polarisation beyond it. The motion and its forces are only those within the cell. By the forces that set off that motion, the phonons' mean energy is 69 meV, and so the Huang–Rhys factor is 6.7. That makes the band 0.42 eV wide at half its height in the cold, and 0.45 eV at 300 K. The two states' parabolas cross 1.5 eV up, which is the classical barrier to capture without light. Any error in DD-RSH-CAM's gap passes into these energies. Stiff modes rule the phonons' mean energy, so the Huang–Rhys factor is a lower bound. This hybrid's light, as it's calculated here, wasn't checked against measurement.", "Where La has a partly filled d or f shell, its levels are less sure, since its starting structures and spins come from semilocal functionals, and a hybrid too can misplace such a shell.", "The search can miss holes that are trapped on separate anions, and the hybrid was given a further start for them only where its notes say so, on one choice of atoms. So a state with several holes may lie lower than any here, by some tenths of an eV or more, which would move or add levels on the valence band's side.", "This La has no valence electron left to give once the defect's charge is −1, so at +1 the further holes are on the host's atoms."]}, "run_times": ["HSE06 single point, with a search for lower states, in our DFT code (96 atoms): 147 s on 8 vCPUs (AMD EPYC).", "HSE06 relaxation, with a search for lower states, in our DFT code (96 atoms): 65 s on 8 vCPUs (AMD EPYC).", "HSE06 band edges of the host in our DFT code, 2 runs (8 atoms): 6 to 9 s each on 16 vCPUs (AMD EPYC).", "HSE06 relaxation of the host's own cell in our DFT code (8 atoms): 11 s on 8 vCPUs (AMD EPYC).", "HSE06 relaxation, with a search for lower states, in our DFT code, 8 runs (96 atoms): 12 to 33 s each on one H200.", "DD-RSH-CAM single point, with a search for lower states, in our DFT code (96 atoms): 237 s on 8 vCPUs (AMD EPYC).", "DD-RSH-CAM relaxation, with a search for lower states, in our DFT code (96 atoms): 75 s on 8 vCPUs (AMD EPYC).", "DD-RSH-CAM band edges of the host in our DFT code, 2 runs (8 atoms): 7 to 9 s each on 16 vCPUs (AMD EPYC).", "DD-RSH-CAM relaxation of the host's own cell in our DFT code (8 atoms): 19 s on 8 vCPUs (AMD EPYC).", "DD-RSH-CAM relaxation, with a search for lower states, in our DFT code, 8 runs (96 atoms): 18 to 40 s each on one H200.", "HSE06 single point, with a search for lower states, in our DFT code (96 atoms): 12 s on one H200.", "DD-RSH-CAM single point, with a search for lower states, in our DFT code (96 atoms): 12 s on one H200.", "HSE06 single point of a reference in our DFT code, 2 runs (2 to 4 atoms): 7 to 84 s each on 8 vCPUs (AMD EPYC).", "r²SCAN single point, with a search for lower states, in our DFT code, 5 runs (96 atoms): 39 to 270 s each on 8 vCPUs (AMD EPYC, Intel Xeon).", "r²SCAN single point of a reference in our DFT code, 2 runs (2 to 4 atoms): 2 to 6 s each on 8 vCPUs (AMD EPYC).", "G₀W₀ of the host in our DFT code (8 atoms): 7 s on 16 vCPUs (AMD EPYC).", "G₀W₀ of a doped supercell in our DFT code (96 atoms): 126 s on 16 vCPUs (AMD EPYC)."]}